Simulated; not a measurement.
{"guest": "O", "face": "NbSi₂(10-12)", "about": "O on the face and between the atoms under it. That bears on whether it gathers at the face of a growing film of NbSi2, or is buried in it. The face was cut from the crystal with a = 4.81, c = 6.61 Å, with Si outermost.", "coverage": "1 O atom in the cell, or 1.0 on each nm²", "method": "Plane-wave PAW DFT in VASP 6.6.1, with its usual datasets at 450 eV. rev-vdW-DF2 made the structures, from the proposals of the learned potential PET-MAD. RPBE, BEEF-vdW and r²SCAN+rVV10 are single points on those, with all lengths scaled to each one's own lattice. The face is an ideal one, in a small cell with no other defect, and energies are electronic unless they say otherwise. The slab is Nb24Si52, 10.2 Å thick with its lowest 24 atoms held, in a cell of 1.02 nm² by 23.9 Å. Its k-mesh is 2×2 shifted for structures and 4×3 shifted for energies, which are extrapolated from a Gaussian smearing of 0.2 eV, and have a dipole correction. The slab's runs have no spin, and each state was tested for a magnet from one start in rev-vdW-DF2. As the clean slab relaxed, an atom moved by 0.39 Å from the ideal cut. Against rev-vdW-DF2's, lengths are +0.5% in RPBE, +0.0% in BEEF-vdW, -0.4% in r²SCAN+rVV10. A depth is measured from the surface that a ball of radius 4 Å traces as it rolls over the film's nuclei. An atom is on the face where that is negative, shallow down to 2.15 Å, and deep from there to 4.3 Å.", "search": "PET-MAD relaxed 224 starts of the atom, on the face and under it, and found 90 minima that leave the other atoms on their sites. DFT relaxed the lowest few of each zone, and also started in up to three shallow holes where PET-MAD has no minimum. A zone's state is the lowest that ended there. Any structure in which whole planes of the film had slid was set aside, even if lower, since these values are for the unfaulted film. PET-MAD then tried 96 bands between near minima, and 48 pushes of the atom. A top is the highest saddle that DFT converged on the lowest route that was found between two states, and was followed down on both sides. A route may begin at any site on the face whose depth is less than −0.8 Å, since moves along the face are taken to be easier. A lower state or route may exist, and a hop this near the face needn't have the bulk's barrier. Last, as a test, each buried state with a film atom over 0.6 Å off its clean site was shaken at random, by about 0.08 Å an atom, and relaxed again. One such shake can miss an unstable state.", "known_errors": ["Our check against measurements, mostly quoted ones, had only lone atoms in pure metals, with no halogen and only two on a lattice site. It added the interstitials' zero-point energies. For the deepest H's energy against the enthalpy of solution in the bulk, in 14 cases (H), rev-vdW-DF2 was off by a mean 0.11 eV (24% of their mean size), and by 21% in the changes between them, which met our mark. The first figure is 42% in RPBE, 52% in BEEF-vdW and 23% in r²SCAN+rVV10. For the face's state against the deepest, beside the enthalpy of segregation, in 15 cases (C, S, Si and H), rev-vdW-DF2 was off by a mean 0.29 eV (23% of their mean size), and by 56% in the changes between them, which missed our mark. The first figure is 25% in RPBE, 25% in BEEF-vdW and 30% in r²SCAN+rVV10. Those on a lattice site were off by 0.70 eV (50%) and 0.75 eV (79%), against measurements that we had marked beforehand as weak.", "For the barriers against measured ones, most of which are of diffusion in the bulk and were set beside the inner hop's, in 15 cases (C, H, N and O), rev-vdW-DF2 was off by a mean 0.24 eV (18% of their mean size), and by 34% in the changes between them, which missed our mark. The first figure is 17% in RPBE, 19% in BEEF-vdW and 19% in r²SCAN+rVV10.", "In random samples, the differences between a case's states and tops moved by a mean 0.01 eV (1% of their mean size) and at most 0.10 eV, in 174 cases, with two more k-points each way in rev-vdW-DF2. Lone atoms' formation energies then moved by a mean 0.01 eV (1% of their mean size) and at most 0.14 eV, in 171 cases. The Bader charges' grid wasn't tested.", "Our DFT code, a second code with its own datasets, differed on the energies between states and tops by a mean 0.02 eV (1% of their mean size) and at most 0.14 eV, in 122 cases, and in r²SCAN+rVV10 by a mean 0.02 eV (1% of their mean size) and at most 0.15 eV, in 122 cases. It didn't repeat the formation energies.", "On lattice sites, a larger slab moved those differences in rev-vdW-DF2 by a mean 0.11 eV (13% of their mean size) and at most 0.53 eV, in 18 cases, and the formation energies by a mean 0.09 eV (5% of their mean size) and at most 0.59 eV, in 20 cases.", "Between the atoms, a larger slab moved those differences in rev-vdW-DF2 by a mean 0.08 eV (4% of their mean size) and at most 0.37 eV, in 9 cases, and the formation energies by a mean 0.05 eV (4% of their mean size) and at most 0.20 eV, in 9 cases.", "With three times the starts, on the same potential, 1 of 119 states and 1 of 15 tops were new or over 0.05 eV lower."], "states": {"on the face": {"formation_energy_eV": {"from": "H2O less H2, in the gas", "rev-vdW-DF2": -1.55, "RPBE": -1.08, "BEEF-vdW": -1.4, "r²SCAN+rVV10": -1.6, "range": "0.52 eV, 37% of their mean size", "signs": "agree"}, "in_rev-vdW-DF2": {"depth_Å": -1.04, "height_over_the_clean_face's_outermost_atoms_Å": -0.06, "nearest_neighbours_Å": {"Si": [1.72], "Nb": [2.11, 2.22]}, "bader_charge_e": -1.38, "largest_move_of_a_film_atom_Å": 0.76, "strain_energy_of_the_film_without_its_guests_on_the_structures_mesh_eV": 0.47, "wavenumbers_cm-1": "301 355 547", "it_and_its_neighbours_Å": "O 0.00 0.00 -0.06; Si 1.71 -0.13 -0.15; Nb -1.28 1.30 -1.13; Nb -0.13 -1.65 -1.53"}}, "shallow": {"formation_energy_eV": {"from": "H2O less H2, in the gas", "rev-vdW-DF2": 0.51, "RPBE": 1.09, "BEEF-vdW": 0.71, "r²SCAN+rVV10": 0.61, "range": "0.58 eV, 79% of their mean size", "signs": "agree"}, "energy_over_that_on_the_face_eV": {"rev-vdW-DF2": 2.06, "RPBE": 2.17, "BEEF-vdW": 2.11, "r²SCAN+rVV10": 2.21, "range": "0.15 eV, 7% of their mean size", "signs": "agree"}, "in_rev-vdW-DF2": {"depth_Å": 0.13, "height_over_the_clean_face's_outermost_atoms_Å": -1.04, "nearest_neighbours_Å": {"Si": [1.7], "Nb": [2.26]}, "bader_charge_e": -1.46, "largest_move_of_a_film_atom_Å": 1.13, "strain_energy_of_the_film_without_its_guests_on_the_structures_mesh_eV": 1.47, "wavenumbers_cm-1": "250 316 587", "it_and_its_neighbours_Å": "O 0.00 0.00 -1.04; Si -0.13 -1.32 0.03; Nb -0.03 -0.78 -3.16"}}, "deep": {"formation_energy_eV": {"from": "H2O less H2, in the gas", "rev-vdW-DF2": 1.23, "RPBE": 1.85, "BEEF-vdW": 1.53, "r²SCAN+rVV10": 1.27, "range": "0.62 eV, 42% of their mean size", "signs": "agree"}, "energy_over_that_on_the_face_eV": {"rev-vdW-DF2": 2.78, "RPBE": 2.93, "BEEF-vdW": 2.93, "r²SCAN+rVV10": 2.86, "range": "0.15 eV, 5% of their mean size", "signs": "agree"}, "in_rev-vdW-DF2": {"depth_Å": 2.22, "height_over_the_clean_face's_outermost_atoms_Å": -3.44, "nearest_neighbours_Å": {"Si": [1.74, 1.75], "Nb": [2.29]}, "bader_charge_e": -1.63, "largest_move_of_a_film_atom_Å": 0.66, "strain_energy_of_the_film_without_its_guests_on_the_structures_mesh_eV": 0.86, "wavenumbers_cm-1": "259 304 610", "it_and_its_neighbours_Å": "O 0.00 0.00 -3.44; Si 0.14 -0.12 -1.71; Si 0.03 -0.21 -5.19; Nb 0.07 2.20 -4.10"}}}, "barriers": {"rates": "By transition-state theory for one atom, at kT/h over the highest in free energy of the top and the two states, with no tunnelling or count of equivalent paths. Only that atom vibrates, harmonically and as in rev-vdW-DF2, with modes under 50 cm⁻¹ raised to that. At a top it has the two modes across its own motion.", "°C": [200, 300, 400], "from the face to the shallow state": {"route": "PET-MAD's route has 2 saddles, of which DFT tried the highest 2.", "inward": {"barrier_eV": {"rev-vdW-DF2": 2.26, "RPBE": 2.22, "BEEF-vdW": 2.19, "r²SCAN+rVV10": 2.31, "range": "0.12 eV, 5% of their mean size"}, "rev-vdW-DF2_zero_point_change_to_the_top_eV": -0.01, "rev-vdW-DF2_prefactor_at_300_°C_per_s": "6.0e+12", "log10_rate_constant_per_s": {"rev-vdW-DF2": [-11.1, -7.0, -4.0], "RPBE": [-10.7, -6.6, -3.7], "BEEF-vdW": [-10.4, -6.3, -3.5], "r²SCAN+rVV10": [-11.7, -7.4, -4.4], "range": [1.3, 1.1, 0.9]}}, "outward": {"barrier_eV": {"rev-vdW-DF2": 0.19, "RPBE": 0.05, "BEEF-vdW": 0.08, "r²SCAN+rVV10": 0.1, "range": "0.14 eV, 133% of their mean size"}, "rev-vdW-DF2_zero_point_change_to_the_top_eV": -0.01, "rev-vdW-DF2_prefactor_at_300_°C_per_s": "5.1e+12", "log10_rate_constant_per_s": {"rev-vdW-DF2": [10.7, 11.1, 11.4], "RPBE": [12.3, 12.3, 12.4], "BEEF-vdW": [11.9, 12.1, 12.2], "r²SCAN+rVV10": [11.7, 11.9, 12.0], "range": [1.6, 1.2, 1.0]}}, "top_in_rev-vdW-DF2": {"depth_Å": -0.31, "height_over_the_clean_face's_outermost_atoms_Å": -0.59, "nearest_neighbours_Å": {"Si": [1.67], "Nb": [2.03]}, "bader_charge_e": -1.39, "largest_move_of_a_film_atom_Å": 1.5, "strain_energy_of_the_film_without_its_guests_on_the_structures_mesh_eV": 1.78, "wavenumbers_cm-1": "338 672", "it_and_its_neighbours_Å": "O 0.00 0.00 -0.59; Si -0.37 -1.41 0.22; Nb 1.61 0.74 -1.59"}, "minima_on_its_two_sides_in_rev-vdW-DF2": {"outer": {"is": "with one of the film's atoms moved by over 1.5 Å", "depth_Å": -0.93, "eV_against_the_top_on_the_structures_mesh": -0.72}, "inner": {"is": "shallow", "depth_Å": 0.07, "eV_against_the_top_on_the_structures_mesh": -0.06}}}, "from the shallow state to the deep state": {"route": "PET-MAD's route has 4 saddles, of which DFT tried the highest 3. DFT tried the tops of 3 routes.", "inward": {"no_single_barrier_or_rate": "In rev-vdW-DF2 on the structures' mesh, the route passes a minimum 1.88 eV under this state, at a depth of -1.1 Å, from which it has to climb 3.25 eV. That minimum would hold the atom, and the top's height wouldn't give the time that this way takes.", "top_over_this_state_eV": {"rev-vdW-DF2": 1.37, "RPBE": 1.36, "BEEF-vdW": 1.49, "r²SCAN+rVV10": 1.47, "range": "0.13 eV, 9% of their mean size"}}, "outward": {"no_single_barrier_or_rate": "In rev-vdW-DF2 on the structures' mesh, the route passes a minimum 2.61 eV under this state, at a depth of -1.1 Å, from which it has to climb 1.88 eV. That minimum would hold the atom, and the top's height wouldn't give the time that this way takes.", "top_over_this_state_eV": {"rev-vdW-DF2": 0.65, "RPBE": 0.6, "BEEF-vdW": 0.66, "r²SCAN+rVV10": 0.81, "range": "0.21 eV, 31% of their mean size"}}, "top_in_rev-vdW-DF2": {"depth_Å": 1.1, "height_over_the_clean_face's_outermost_atoms_Å": -2.51, "nearest_neighbours_Å": {"Si": [1.69], "Nb": [2.02, 2.09]}, "bader_charge_e": -1.43, "largest_move_of_a_film_atom_Å": 1.33, "strain_energy_of_the_film_without_its_guests_on_the_structures_mesh_eV": 2.04, "wavenumbers_cm-1": "457 658", "it_and_its_neighbours_Å": "O 0.00 0.00 -2.51; Si -0.97 1.08 -1.64; Nb -0.53 -1.80 -3.26; Nb 1.86 -0.39 -1.65"}, "minima_on_its_two_sides_in_rev-vdW-DF2": {"outer": {"is": "on the face", "depth_Å": -1.1, "eV_against_the_top_on_the_structures_mesh": -3.25}, "inner": {"is": "shallow", "depth_Å": 1.63, "eV_against_the_top_on_the_structures_mesh": -0.37}}}}, "doubts": ["Some of these results are doubtful; see the notes after them."], "notes_on_the_results": {"doubts": ["The top before the deep state may be too high, as another route couldn't be settled in DFT. Its proposed saddle didn't converge."]}, "run_times": ["rev-vdW-DF2 single points on a crystal at several volumes in VASP (9 atoms): 774 s on 16 vCPUs (AMD EPYC).", "RPBE single points on a crystal at several volumes in VASP (9 atoms): 153 s on 16 vCPUs (AMD EPYC).", "BEEF-vdW single points on a crystal at several volumes in VASP (9 atoms): 795 s on 16 vCPUs (AMD EPYC).", "r²SCAN+rVV10 single points on a crystal at several volumes in VASP (9 atoms): 637 s on 16 vCPUs (AMD EPYC).", "a search with the learned potential PET-MAD, 6 runs (76 to 77 atoms): 20 to 5,710 s each on 16 vCPUs (AMD EPYC).", "rev-vdW-DF2 relaxation of a slab in VASP, with the learned potential PET-MAD choosing the steps, 19 runs (76 to 77 atoms): 367 to 2,479 s each on 16 vCPUs (AMD EPYC, Intel Xeon).", "rev-vdW-DF2 single point on a slab in VASP, with Bader's charges by critic2, 7 runs (76 to 77 atoms): 550 to 1,084 s each on 16 vCPUs (AMD EPYC).", "RPBE, BEEF-vdW and r²SCAN+rVV10 single points on a slab in VASP, 6 runs (76 to 77 atoms): 3,016 to 10,697 s each on 16 vCPUs (AMD EPYC, Intel Xeon).", "rev-vdW-DF2 test for spin in VASP (76 atoms): 903 s on 16 vCPUs (AMD EPYC).", "rev-vdW-DF2 test for spin, force constants of a guest, and single point without it in VASP, 5 runs (77 atoms): 1,276 to 2,906 s each on 16 vCPUs (AMD EPYC, Intel Xeon).", "rev-vdW-DF2 search for a saddle in VASP, with the learned potential PET-MAD choosing the steps, 7 runs (77 atoms): 1,056 to 1,949 s each on 16 vCPUs (AMD EPYC).", "rev-vdW-DF2 relaxations from a saddle's two sides in VASP, with the learned potential PET-MAD choosing the steps, 2 runs (77 atoms): 2,021 to 3,931 s each on 16 vCPUs (AMD EPYC, Intel Xeon).", "rev-vdW-DF2 band between two minima in VASP, with the learned potential PET-MAD choosing the steps (77 atoms): 1,139 s on 32 vCPUs (Intel Xeon).", "rev-vdW-DF2 relaxation of a molecule, and its single points in four functionals, in VASP, 2 runs (2 to 3 atoms): 132 to 209 s each on 16 vCPUs (AMD EPYC)."]}